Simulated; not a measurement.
{"formula": "BaSrYNbO6", "space_group": "F-43m", "property": "electric field gradients and quadrupole couplings", "method": {"name": "r²SCAN", "program": "dft", "known_error": "In our tests on 74 crystals, 83 quadrupole couplings of various elements lay typically 10% from the measured ones, and within 25% four times in five, though small ones can be far off."}, "notes": ["The gradients are for atoms at rest. Vzz is the tensor's principal value of largest size. A coupling is the size of eQVzz/h, for the isotope's tabulated quadrupole moment Q (Stone, IAEA, INDC(NDS)-0833, 2021).", "The remaining notes are on the crystal's structure and ground state.", "In a wide-gap oxide of Ti, V, Nb, Ta, Mo or W, the gap in r²SCAN is typically 0 to 15% below the measured edge of absorption, by our tests."], "structure": {"cell": {"a": 8.404}, "sites": [["Ba", "4a", 0, 0, 0], ["Sr", "4b", 0.5, 0.5, 0.5], ["Y", "4c", 0.25, 0.25, 0.25], ["Nb", "4d", 0.75, 0.75, 0.75], ["O", "24g", 0.5136, 0.25, 0.25]], "relaxed_in": "r²SCAN", "starting_structure": "a calculated one from the Materials Project"}, "values": {"sites": {"Ba": {"Vzz_1e21_V_per_m2": 0.0}, "Sr": {"Vzz_1e21_V_per_m2": 0.0}, "Y": {"Vzz_1e21_V_per_m2": 0.0}, "Nb": {"Vzz_1e21_V_per_m2": 0.0}, "O": {"Vzz_1e21_V_per_m2": -1.72, "asymmetry": 0.64, "Vzz_axis": "along ⟨100⟩ (along its bonds to Nb and Y)", "isotope": "17O", "quadrupole_coupling_size_MHz": 1.06, "highest_NQR_line_MHz": 0.299}}}, "ground_state": {"method": "r²SCAN", "program": "dft", "energy_above_hull_meV_per_atom": 38, "magnetic_order": "none"}, "notes_on_the_results": {"notes": ["By Löwdin's projections, O's p orbital along the axis of Vzz holds 1.66 electrons, and the two across it 1.66 each on average. These counts move charge from anions to cations, so they compare only between sites with like neighbours, and to about 0.03 electron. In our tests an imbalance of under 0.2 electron followed the gradient poorly.", "The remaining notes are on the crystal's structure and ground state.", "Another structure of this formula, one from the Materials Project in space group P-1, lies 25 meV per atom below the crystal."]}, "run_times": {"this_property": ["r²SCAN single point with electric field gradients (10 atoms, 7×7×7 k-mesh): 11 s on 4 vCPUs (AMD EPYC).", "r²SCAN single point (10 atoms, 7×7×7 k-mesh): 10 s on 4 vCPUs (AMD EPYC).", "Together these used 84 vCPU-seconds."]}}